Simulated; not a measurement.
{"material": "amorphous Si₈₁Ca₁₉ oxynitride with 57% N", "family": "silicate glasses and oxynitrides", "design": {"base": "Si", "second": "Ca", "second_percent": 19, "third": null, "third_percent": 0, "fourth": null, "fourth_percent": 0, "nitrogen": 57}, "nominal_atomic_percent": {"Ca": 7.89, "N": 33.33, "O": 25.15, "Si": 33.63}, "method": "One cell of this glass, which learned potentials quenched from the melt and DFT then relaxed. One cell's values scatter about the glass's. Springs kept the hot anions from pairing. So fast a quench leaves more disorder than a real glass has, and the composition may really crystallise or unmix. VASP then calculated the cells in r²SCAN+rVV10 at one k-point, without spin. A cell counts as relaxed if no force is over 0.15 eV/Å. A learned potential proposes how the ions follow a strain or a field, and directions in which it slides are pinned. That can leave one cell's modulus a fifth too high. The moduli are Voigt's averages, an upper bound. Neighbours are counted within 1.32 times the cation's usual distance to its three nearest anions, and their means are over the cations. The mean bond length averages each kind of bond's median. The formation energy is from the elements' crystals and molecules, whose runs had their own cutoff and k-meshes, with no correction. The electrons' responses are plain r²SCAN's. The spectrum is of independent electrons on a finer mesh, with the empty bands raised by HSE06's shift. Tauc's line is fitted where α is 30,000 to 200,000 per cm, and no gap is given where it ends well below the cells' lowest transitions. The index is at 633 nm, from ε∞ in a finite field, with that spectrum's dispersion.", "check_against_measurements": {"summary": "Against measurements on dense films and bulk glasses of oxides and oxynitrides, this method's mean error, and its root-mean-square error in a change, were: density 1% low and 5% (45 cases); Young's modulus 18% low and 21% (29 cases); index 1% high and 3% (34 cases); dielectric constant κ 3% low and 37% (76 cases); Tauc gap 13% low and 23% (31 cases, and 1 with no value). Over amorphous materials of all sorts, they were 1% high and 2% for 50 bond lengths, and 1% high and 13% for 53 coordination numbers. No formation energy or thermal conductivity was compared.", "properties": {"density": {"bar": "met", "least_change_taken_as_resolved": "12%"}, "Young's modulus": {"bar": "missed, with an error in a change of 21% (23% among films), against a bar of 11% and 64% for predicting no change", "least_change_taken_as_resolved": "26%"}, "refractive index": {"bar": "missed, with an error in a change of 4.1% among films, against a bar of 3.5% and 19% for predicting no change", "least_change_taken_as_resolved": "7%"}, "dielectric constant κ": {"bar": "missed, with an error in a change of 37% (45% among films), against a bar of 15% and 90% for predicting no change", "least_change_taken_as_resolved": "57%"}, "Tauc gap": {"bar": "missed, with an error in a change of 23%, against a bar of 9% and 39% for predicting no change", "least_change_taken_as_resolved": "26%"}, "mean bond length": {"bar": "missed, with an error in a change of 2.7% among films, against a bar of 2% and 22% for predicting no change", "least_change_taken_as_resolved": "4%"}, "mean coordination number": {"bar": "missed, with an error in a change of 13% (15% among films), against a bar of 10% and 69% for predicting no change", "least_change_taken_as_resolved": "17%"}}}, "atoms_in_the_cell": {"Ca": 8, "N": 34, "O": 25, "Si": 34}, "density_g_per_cm3": 2.864, "youngs_modulus_gpa": 154.468, "mean_coordination": 4.405, "mean_bond_length_angstrom": 1.904, "formation_energy_ev_per_atom": -1.938, "static_dielectric_constant": 8.265, "refractive_index": 1.838, "tauc_gap_ev": 5.129, "bulk_modulus_gpa": 107.633, "shear_modulus_gpa": 61.257, "electronic_dielectric_constant": 3.299, "hse06_gap_between_levels_at_gamma_ev": 4.577, "failures": [], "structure_from_the_learned_potential": {"cubic_cell_side_angstrom": 10.766, "positions_angstrom": {"Ca": [[8.6, 3.412, 3.376], [7.473, 5.976, 0.755], [0.003, 1.845, 5.874], [3.781, 5.42, 10.673], [8.609, 3.827, 8.465], [6.811, 9.822, 2.288], [2.204, 10.019, 0.494], [9.767, 9.304, 0.496]], "N": [[6.439, 3.816, 2.262], [2.299, 9.492, 3.613], [0.531, 7.556, 10.0], [9.69, 7.956, 7.35], [3.709, 4.415, 3.262], [4.554, 3.109, 0.068], [2.647, 7.089, 3.327], [6.952, 1.292, 6.504], [10.703, 0.622, 10.546], [4.149, 2.304, 6.847], [4.174, 9.032, 1.628], [10.54, 7.834, 4.073], [1.593, 3.967, 7.751], [8.755, 1.416, 4.321], [5.123, 8.453, 4.091], [2.251, 6.47, 8.101], [8.495, 7.742, 9.918], [4.238, 4.484, 8.499], [1.3, 4.718, 3.894], [5.867, 1.382, 9.051], [2.132, 9.46, 8.726], [10.435, 10.573, 7.855], [10.187, 5.522, 8.619], [2.52, 2.257, 9.224], [6.916, 3.837, 10.25], [7.706, 7.545, 2.992], [4.281, 0.427, 4.763], [10.252, 2.082, 2.198], [1.786, 5.676, 1.161], [1.03, 8.986, 6.058], [0.407, 6.081, 6.072], [1.96, 0.432, 6.288], [6.019, 9.439, 10.41], [7.743, 9.92, 8.314]], "O": [[9.092, 10.277, 2.324], [6.73, 10.363, 4.431], [5.884, 5.8, 3.978], [8.754, 10.029, 5.868], [9.937, 3.772, 5.492], [0.916, 8.33, 1.646], [3.424, 7.762, 10.165], [0.282, 0.24, 4.151], [5.401, 9.363, 6.594], [9.855, 6.702, 1.549], [0.38, 3.32, 10.578], [4.0, 0.497, 10.729], [6.36, 1.255, 0.914], [6.944, 7.419, 5.721], [4.593, 6.828, 6.761], [5.809, 3.366, 4.894], [2.059, 1.728, 1.024], [10.586, 2.33, 8.3], [5.514, 6.84, 0.452], [2.4, 2.496, 4.918], [6.332, 7.603, 8.371], [8.486, 1.484, 8.885], [6.432, 3.549, 7.596], [9.417, 5.54, 3.842], [3.241, 4.854, 5.963]], "Si": [[3.194, 3.221, 7.946], [10.725, 7.702, 5.894], [5.61, 0.416, 10.429], [1.311, 10.024, 7.428], [3.701, 8.486, 3.136], [9.142, 9.566, 7.355], [5.249, 9.921, 5.047], [1.285, 8.136, 3.272], [2.106, 7.859, 9.128], [7.177, 8.637, 9.302], [1.022, 3.08, 9.104], [3.629, 5.703, 7.325], [0.826, 5.512, 7.649], [6.462, 7.293, 4.142], [2.359, 5.504, 2.748], [5.427, 4.313, 3.531], [0.64, 6.837, 0.819], [7.166, 0.788, 8.144], [6.138, 3.003, 0.829], [1.484, 10.189, 4.909], [4.78, 8.263, 0.305], [9.299, 7.034, 3.14], [10.675, 5.021, 4.835], [3.308, 1.322, 5.709], [2.7, 4.057, 4.626], [9.777, 0.751, 3.135], [3.285, 1.989, 10.717], [5.805, 2.624, 6.353], [10.05, 0.942, 9.05], [9.813, 7.147, 8.949], [5.672, 3.351, 9.157], [5.842, 7.82, 6.853], [0.365, 1.955, 0.813], [7.824, 0.467, 5.255]]}}, "structure_relaxed_by_dft": {"cubic_cell_side_angstrom": 10.766, "positions_angstrom": {"Ca": [[8.594, 3.42, 3.396], [7.48, 5.956, 0.759], [10.76, 1.837, 5.878], [3.797, 5.422, 10.664], [8.605, 3.84, 8.451], [6.816, 9.821, 2.276], [2.219, 10.028, 0.508], [9.782, 9.302, 0.491]], "N": [[6.448, 3.815, 2.265], [2.303, 9.482, 3.62], [0.527, 7.564, 9.996], [9.685, 7.957, 7.349], [3.708, 4.4, 3.256], [4.561, 3.11, 0.071], [2.65, 7.08, 3.316], [6.945, 1.291, 6.499], [10.695, 0.634, 10.557], [4.15, 2.303, 6.851], [4.181, 9.035, 1.633], [10.54, 7.839, 4.072], [1.586, 3.961, 7.743], [8.75, 1.418, 4.315], [5.129, 8.45, 4.087], [2.253, 6.471, 8.103], [8.492, 7.74, 9.921], [4.243, 4.481, 8.494], [1.301, 4.716, 3.89], [5.855, 1.379, 9.047], [2.143, 9.468, 8.735], [10.434, 10.57, 7.87], [10.191, 5.521, 8.616], [2.52, 2.273, 9.239], [6.918, 3.839, 10.25], [7.705, 7.538, 2.983], [4.272, 0.427, 4.764], [10.262, 2.096, 2.221], [1.791, 5.669, 1.148], [1.022, 8.989, 6.066], [0.406, 6.086, 6.07], [1.955, 0.435, 6.297], [6.011, 9.442, 10.407], [7.744, 9.925, 8.321]], "O": [[9.101, 10.28, 2.315], [6.727, 10.369, 4.414], [5.87, 5.801, 3.969], [8.748, 10.037, 5.872], [9.944, 3.764, 5.49], [0.923, 8.326, 1.641], [3.427, 7.763, 10.172], [0.283, 0.24, 4.152], [5.413, 9.366, 6.583], [9.862, 6.699, 1.547], [0.368, 3.323, 10.582], [3.997, 0.504, 10.744], [6.365, 1.255, 0.913], [6.951, 7.405, 5.719], [4.594, 6.827, 6.754], [5.815, 3.37, 4.894], [2.053, 1.729, 1.033], [10.581, 2.331, 8.302], [5.523, 6.839, 0.457], [2.397, 2.498, 4.934], [6.33, 7.612, 8.37], [8.479, 1.497, 8.877], [6.437, 3.544, 7.598], [9.423, 5.545, 3.846], [3.233, 4.852, 5.962]], "Si": [[3.188, 3.222, 7.947], [10.719, 7.704, 5.901], [5.604, 0.417, 10.429], [1.311, 10.024, 7.436], [3.702, 8.476, 3.137], [9.141, 9.569, 7.359], [5.249, 9.923, 5.036], [1.285, 8.132, 3.272], [2.108, 7.863, 9.129], [7.178, 8.642, 9.309], [1.017, 3.085, 9.105], [3.631, 5.703, 7.322], [0.828, 5.511, 7.647], [6.463, 7.286, 4.137], [2.359, 5.492, 2.737], [5.426, 4.307, 3.527], [0.645, 6.833, 0.808], [7.16, 0.791, 8.143], [6.145, 3.004, 0.831], [1.485, 10.188, 4.911], [4.783, 8.265, 0.308], [9.302, 7.035, 3.136], [10.681, 5.02, 4.836], [3.307, 1.321, 5.719], [2.7, 4.053, 4.622], [9.779, 0.756, 3.137], [3.282, 2.0, 10.731], [5.802, 2.623, 6.352], [10.041, 0.944, 9.058], [9.81, 7.145, 8.949], [5.674, 3.341, 9.158], [5.846, 7.818, 6.849], [0.361, 1.964, 0.824], [7.817, 0.469, 5.25]]}}, "run_times": ["melt and quench on the learned potential PET-MAD-S 1.6 (with VASP's single points, to correct its pressure), 6 runs (99 to 104 atoms): 3,250 to 8,914 s each on 4 vCPUs (AMD EPYC, Intel Xeon).", "r²SCAN+rVV10 relaxation in VASP, 6 runs (99 to 104 atoms): 212 to 688 s each on 16 vCPUs (AMD EPYC, Intel Xeon).", "r²SCAN response to a field in VASP, 4 runs (101 to 104 atoms): 984 to 1,497 s each on 16 vCPUs (AMD EPYC, Intel Xeon).", "r²SCAN+rVV10 force constants in VASP, 4 runs (101 to 104 atoms): 544 to 842 s each on 16 vCPUs (AMD EPYC).", "r²SCAN+rVV10 elastic constants in VASP, 6 runs (99 to 104 atoms): 649 to 1,099 s each on 16 vCPUs (AMD EPYC).", "HSE06 levels in VASP, 4 runs (101 to 104 atoms): 145 to 212 s each on 16 vCPUs (AMD EPYC).", "r²SCAN optical spectrum in VASP, 4 runs (101 to 104 atoms): 595 to 949 s each on 16 vCPUs (AMD EPYC)."]}